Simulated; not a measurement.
{"formula": "Ba4Nb14O23", "space_group": "Cmmm", "property": "orbital make-up of the electronic states", "method": {"name": "r²SCAN, with Löwdin's projections of the states", "program": "our DFT code", "known_error": "In our tests on 61 crystals, our DFT code and VASP agreed within 0.05 eV on a centre and 1 point on a share nine times in ten, but another choice of orbitals often changes a share by 10 to 60% of itself, and typically moves a centre by 0.1 eV, or by 0.3 for an early metal's d and 0.7 for a metal's p."}, "notes": ["Our DFT code projects the states on free atoms' orbitals, made orthogonal by Löwdin's method, and our own script averages over energy, so counts and shares are approximate.", "A shell's centre is the mean energy of the middle 80% of its filled states, over all its element's atoms, and its marks are the means around their 10% and 90% points. Its count includes its share of the bonds, so a formally empty shell has one too.", "What a shell has below the lowest energy that is counted, as in the 2s bands of N, O and F, is left out, so its count can be short.", "Energies are from the Fermi level, and states are counted down to −12 eV, or −17 for Ba 5p. A shell may have gaps between its marks, so its centre is a mean and needn't be a level. Weight in a distant band can pull a mark far out, and the centre too.", "Densities of states are of both spins, and are converged to about 5%, except beside narrow peaks and in dips. Those at the Fermi level are averaged over about 0.1 eV, so beside a steep edge they take in its tail.", "The rest of the states lies in shells that aren't named, such as most elements' outer s, or in no orbital, as between the atoms. Most metals' empty p shells aren't projected on, so their neighbours' counts and shares take in part of that weight.", "The empty d shell of Ba is projected on for the shares, and not for the counts.", "The d shell of Ba is wide enough to take in part of the neighbours' states, so its weight at the Fermi level can be too high.", "These states are calculated without spin–orbit coupling, which would split Ba 5p."], "structure": {"cell": {"a": 12.471, "b": 20.834, "c": 4.154}, "sites": [["Ba", "8p", 0.1692, 0.3981, 0], ["Nb", "2a", 0, 0, 0], ["Nb", "2c", 0.5, 0, 0.5], ["Nb", "4h", 0.1632, 0, 0.5], ["Nb", "4i", 0, 0.2034, 0], ["Nb", "4j", 0, 0.099, 0.5], ["Nb", "4j", 0, 0.2975, 0.5], ["Nb", "8q", 0.1598, 0.201, 0.5], ["O", "2b", 0.5, 0, 0], ["O", "4g", 0.1706, 0, 0], ["O", "4h", 0.339, 0, 0.5], ["O", "4i", 0, 0.1002, 0], ["O", "4i", 0, 0.3039, 0], ["O", "4j", 0, 0.4045, 0.5], ["O", "8p", 0.1668, 0.1962, 0], ["O", "8q", 0.1665, 0.3014, 0.5], ["O", "8q", 0.1699, 0.0996, 0.5]], "relaxed_in": "r²SCAN", "starting_structure": "a measured one from the Crystallography Open Database"}, "values": {"filled_shells": {"Ba 5p": {"electrons_per_atom": 5.9, "centre_eV": -13.64, "lower_mark_eV": -13.8, "upper_mark_eV": -12.4}, "Nb 4d": {"electrons_per_atom": 3.3, "centre_eV": -3.85, "lower_mark_eV": -7.5, "upper_mark_eV": -0.7}, "O 2p": {"electrons_per_atom": 4.9, "centre_eV": -5.7, "lower_mark_eV": -7.5, "upper_mark_eV": -4.0}}, "states_at_the_fermi_level_per_eV_per_atom": 0.24, "mean_states_per_eV_per_atom_in_ranges_from_the_fermi_level": {"−1.5 to 0 eV": 0.23, "−0.3 to 0 eV": 0.17, "0 to 0.3 eV": 0.2, "0 to 1.5 eV": 0.38}, "shares_at_the_fermi_level_percent": {"Nb 4d": 84, "O 2p": 11, "Ba 5d": 1, "the rest": 4}, "states_at_the_fermi_level_per_eV_per_atom_of_its_element": {"Ba 5d": 0.031, "Nb 4d": 0.6, "O 2p": 0.047}}, "ground_state": {"method": "r²SCAN", "program": "our DFT code", "energy_above_hull_meV_per_atom": 0, "magnetic_order": "none"}, "notes_on_the_results": {"notes": ["Within 1.5 eV of the Fermi level the density of states, per eV and atom and averaged over about 0.1 eV, is highest (0.68) at +1.35 eV. Within 1.5 eV of the Fermi level it is lowest (0.14) at −0.30 eV."]}, "run_times": {"this_property": ["Our DFT code, r²SCAN single point with density of states, 2 runs (41 atoms, 144 k-points, 576-point k-mesh for the density of states): 2.0 to 4.0 min each on 16 vCPUs (AMD EPYC).", "Of these, the runs added for the analysis of the shells used 32 vCPU-minutes.", "Of these, the runs added for the analysis of the Fermi level used 64 vCPU-minutes."]}}